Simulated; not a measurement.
{"formula": "CoRh2Ga8", "space_group": "C2/m", "property": "relaxed structure and formation energy", "method": {"name": "r²SCAN", "program": "dft", "known_error": "On alloys and other crystals with few anions or none in our tests, it missed measured formation enthalpies by 0.05 eV per atom and volumes by 1.5% on average. Its competing phases and elements may have used any of our builds. Put on one zero, their energies agreed within 0.13 meV per atom in nine of ten, but about one magnetic run in fifty ended in another state."}, "notes": ["A learned potential took the relaxation's first steps, and DFT finished it. No distortion of lower symmetry was looked for, except any that an order of spins or orbitals brings, so the crystal may be unstable against one.", "The hull is built from a list of measured and predicted phases of these elements, in the same method. Most of those were relaxed by a learned potential and then loosely by DFT, which in a few left the potential's cell as it was.", "In our tests the cohesive energies of 22 transition metals missed by 0.4 eV per atom on average, and a compound carries its elements' errors in proportion.", "The states at the Fermi level are averaged over about 0.1 eV.", "A label such as Ga1 counts that element's sites, in the structure's order.", "The formation energy is relative to ferromagnetic fcc Co (lower in r²SCAN than its usual form), fcc Rh and α-Ga.", "Our list of phases has no other structure of this formula, so none was compared.", "r²SCAN puts the magnetic metals Cr, Fe and Co too low in energy beside many of their compounds, so one that has been made can seem unstable, most of all where that element is among its competing phases. In our tests, the formation energies of CoSb, Co₂P, Zr₂Co, HfCo₂, FeGe, FeSi and Cr₃Si lay about 0.1 to 0.2 eV per atom above measured ones, but those of Pt's alloys with Cr or Fe (CrPt₃, FePt, FePt₃ and Fe₃Pt) lay about as far below."], "structure": {"cell": {"a": 16.568, "b": 3.964, "c": 5.211, "beta": 104.59}, "sites": [["Co", "2a", 0, 0, 0], ["Rh", "4i", 0.308, 0, 0.3814], ["Ga", "4i", 0.1022, 0, 0.7591], ["Ga", "4i", 0.139, 0, 0.2946], ["Ga", "4i", 0.2777, 0, 0.8679], ["Ga", "4i", 0.4737, 0, 0.7197]], "relaxed_in": "r²SCAN", "before_relaxation": {"source": "a calculated one from the Alexandria database", "space_group": "C2/m", "cell": {"a": 16.739, "b": 4.021, "c": 5.273, "beta": 104.93}, "sites": [["Co", "2a", 0, 0, 0], ["Rh", "4i", 0.3077, 0, 0.3802], ["Ga", "4i", 0.1017, 0, 0.7576], ["Ga", "4i", 0.1395, 0, 0.2952], ["Ga", "4i", 0.2786, 0, 0.8694], ["Ga", "4i", 0.4736, 0, 0.7196]]}}, "values": {"formation_energy_eV_per_atom": -0.314, "energy_above_hull_meV_per_atom": 75, "cohesive_energy_eV_per_atom": 3.8, "band_gap_eV": 0.0, "states_at_fermi_level_per_eV_per_atom": 0.35, "unenhanced_sommerfeld_coefficient_mJ_per_K2_per_mol_of_atoms": 0.83, "density_g_per_cm3": 8.25, "volume_Å3_per_atom": 15.06, "magnetic_order": "none", "dimensions_of_bonding": 3, "is_polar": false, "nearest_neighbours_Å": {"Co–Ga": 2.35, "Rh–Ga": 2.59}, "neighbours": {"Co": "8 Ga (2 at 2.35, 2 at 2.42 and 4 at 2.44 Å) [cube]", "Rh": "10 Ga at 2.59 to 2.86 Å", "Ga1": "1 Co at 2.35 Å, 9 Ga at 2.64 to 3.19 Å and 2 Rh at 2.69 Å", "Ga2": "1 Co at 2.42 Å, 3 Rh (2 at 2.61 and 1 at 2.72 Å) and 6 Ga at 2.64 to 2.71 Å", "Ga3": "4 Rh (2 at 2.59, 1 at 2.60 and 1 at 2.71 Å) and 7 Ga at 2.67 to 3.12 Å", "Ga4": "2 Co at 2.44 Å, 6 Ga at 2.65 to 2.88 Å and 1 Rh at 2.86 Å"}, "shortest_distances_of_other_pairs_Å": {"Rh–Rh": 3.22, "Co–Co": 3.96}, "lowest_mixture_of_other_formulas": [{"formula": "CoGa3", "space_group": "P4_2/mnm", "share_of_atoms": 0.364, "formation_energy_eV_per_atom": -0.187, "structure_is_from": "the Materials Project"}, {"formula": "RhGa3", "space_group": "Cmcm", "share_of_atoms": 0.364, "formation_energy_eV_per_atom": -0.449}, {"formula": "RhGa2", "space_group": "Pnma", "share_of_atoms": 0.273, "formation_energy_eV_per_atom": -0.578, "structure_is_from": "OQMD"}], "energy_above_that_mixture_meV_per_atom": 75}, "notes_on_the_results": {"notes": ["No lower state came from starting with parallel or opposed spins."]}, "run_times": {"relaxation_and_ground_state": ["The learned potential PET-OMat, first guess at the structure, which DFT may not use (11 atoms): 10 s on 4 vCPUs (AMD EPYC).", "r²SCAN single point, 5 runs (11 atoms): from 18 s (225 k-points, light settings) to 25 s (64 k-points, spin-polarised) on 4 vCPUs (Intel Xeon), summing to 1.7 min.", "r²SCAN single point, 7 runs: from 6 s (11 atoms, 225 k-points, spin-polarised, light settings) to 32 s (22 atoms, 120 k-points, spin-polarised, light settings) on 16 vCPUs, summing to 1.9 min.", "r²SCAN relaxation, 2 runs (11 atoms): 9 s (240 k-points, 6 steps) and 20 s (630 k-points, 5 steps) on 16 vCPUs (AMD EPYC).", "r²SCAN single point with band energies (11 atoms, 280 k-points, bands at 348 k-points): 10 s on 16 vCPUs (AMD EPYC).", "Together these used 48 vCPU-minutes."]}}